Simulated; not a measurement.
{"formula": "Ba2BiO4", "space_group": "C2", "property": "spin–orbit splittings at the band edges", "method": {"name": "r²SCAN with spin–orbit coupling", "program": "dft", "known_error": "In our tests on 11 semiconductors with no atom heavier than tellurium, r²SCAN's split-off energies were typically 5% under the measured ones (in Carrier and Wei, arXiv:cond-mat/0403409), while its gaps are usually too narrow, and its spin splittings have had only one test against measurement (Sakano et al., arXiv:1205.3005)."}, "notes": ["The bands, and so the gap, were made self-consistent with spin–orbit coupling, with no atom moved.", "Coordinates of k are in the reciprocal axes of the conventional cell.", "The remaining notes are on the crystal's structure and ground state.", "The ground state's two gaps alone don't show whether spin–orbit coupling has inverted the bands."], "caution": "Some of these results are doubtful; see the notes after them.", "structure": {"cell": {"a": 27.573, "b": 6.209, "c": 6.211, "beta": 103}, "sites": [["Ba", "4c", 0.0516, 0, 0.2902], ["Ba", "4c", 0.0522, 0.5297, 0.8173], ["Ba", "4c", 0.1984, 0.0335, 0.4581], ["Ba", "4c", 0.1993, 0.5081, 0.9323], ["Bi", "4c", 0.125, 0.0197, 0.8742], ["Bi", "4c", 0.1251, 0.5166, 0.3774], ["O", "4c", 0.041, 0.5565, 0.2634], ["O", "4c", 0.0452, 0.9921, 0.8257], ["O", "4c", 0.1135, 0.258, 0.6217], ["O", "4c", 0.1252, 0.2604, 0.1154], ["O", "4c", 0.125, 0.7772, 0.6348], ["O", "4c", 0.1342, 0.779, 0.1231], ["O", "4c", 0.2045, 0.0532, 0.9211], ["O", "4c", 0.2112, 0.467, 0.5213]], "relaxed_in": "r²SCAN", "starting_structure": "a guess, made by putting other elements into another crystal's structure, and relaxing or resizing it with learned potentials"}, "values": {"r²SCAN_gap_without_the_coupling_eV": 0.28, "r²SCAN_gap_with_the_coupling_eV": 0.22, "valence_top_at": "near k = (0, 0.49, 0.5)", "conduction_bottom_at": "near k = (0.01, 0.5, 0)", "valence_spin_splitting_meV": 2, "valence_spin_splitting_coefficient_α_eV_Å": "under 0.05", "conduction_spin_splitting_meV": 2, "conduction_spin_splitting_coefficient_α_eV_Å": "under 0.05"}, "ground_state": {"method": "r²SCAN", "program": "dft", "energy_above_hull_meV_per_atom": 0, "magnetic_order": "none"}, "notes_on_the_results": {"notes": ["In so narrow a gap the coupling may have inverted the bands, which this calculation doesn't check.", "Without the coupling, neither edge is a threefold level that lies clear of the other bands, so no split-off energy is given.", "Spins at the valence edge: the band's two branches lie 1.8 meV apart. The edge lies 0.117 Å⁻¹ from the zone-boundary point k = (0.5, 0.5, −0.5), where time reversal makes them meet, and 1.6 meV higher than the band there. Near that point they have no splitting that is linear in k, or one with a coefficient under 0.05 eV Å.", "Spins at the conduction edge: the band's two branches lie 1.9 meV apart. The edge lies 0.115 Å⁻¹ from the zone-boundary point k = (0.5, 0.5, 0), where time reversal makes them meet, and under 1 meV lower than the band there. Near that point they have no splitting that is linear in k, or one with a coefficient under 0.05 eV Å.", "The remaining notes are on the crystal's structure and ground state.", "The crystal's relaxation began in space group P1 with 28 atoms in the primitive cell, and ended within 0.03 Å of the higher symmetry of space group C2.", "In r²SCAN, a gap as narrow as this crystal's is often half the real one, or less."]}, "run_times": {"this_property": ["r²SCAN+SOC single point with band energies (28 atoms, 36 k-points, with a search for the band edges): 44 min on 16 vCPUs (AMD EPYC)."]}}